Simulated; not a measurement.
{"material": "Ir(001) on Sr-ended SrSnO₃(010) (orthorhombic perovskite structure)", "family": "metal films on oxides and halides", "design": {"metal": "Ir(001)", "substrate": "SrSnO3(010):Sr"}, "interface": "Ir(001) on Sr-ended SrSnO₃(010) (orthorhombic perovskite structure)", "metal_structure": "fcc", "model": "A clean film on a clean face, at 0 K. It is strained to a common cell with at least six of its atoms to a layer, and never to a smaller one or a multiple of that, even where the two lattices match, so it usually meets the face at many different sites. The work of adhesion is the work to part them, or twice the metal's surface energy if that is less. The contact angle follows from it by the Young–Dupré equation.", "method": "r²SCAN+rVV10 with PAW at 450 eV, in the DFT code. The learned potential PET-MAD searched for the face's reconstruction and the film's placing, and DFT relaxed the lowest that it found, with the ceramic's lower half held and the film's outer layers rigid. There is no dipole correction. Each material's crystal and surface energy, and an insulator's band edges, were calculated once beforehand, and aren't among this design's timed runs.", "check_against_measurements": {"summary": "The work of adhesion was compared with published wetting, mostly read at second hand (Harding 1970, Ogino 1973, Li 1992, Gladkikh 2015, and others). Nearly all is of liquid drops, whose works were divided by 0.78, the median ratio of the liquids' measured tensions to the calculated surface energies. On 46 pairs, changes were 0.73 J/m² off, against 0.84 for predicting none, but changes of substrate alone were no better than predicting none, and Fe, Co and Ni on silica came out about 1 J/m² too low. So the least change is supported only for a change of metal. A single contact angle, fitted to all pairs, does better, at 0.60. Pairs that reacted in the laboratory were left out, though some are allowed here, such as Ti on MgO. The angle was not scored, and the height and the barrier are unchecked. Three pairs that were found later, on Y₂O₃ and BaTiO₃, were missed by 0.4 to 0.6 J/m², and leave those figures nearly as they are. Only 16 of the listed crystals were compared, so the rest are unchecked, as are films of Sb, Bi and compounds.", "properties": {"work of adhesion": {"bar": "missed, with an error in a change of 0.73 J/m² where at most 0.45 was allowed, and 73% of signs right where 80% were needed", "least_change_taken_as_resolved": "0.8 J/m²"}}, "failed": {"a work of adhesion's change between two substrates": "an error in a change of 0.68 J/m², against a bar of 0.45 and 0.60 for predicting no change"}}, "warnings": ["This face's ending names its highest atoms, or an ionic crystal's highest cation, which needn't make up its whole outer plane.", "A barrier below about 1 eV may be no barrier at all, since r²SCAN's Fermi level stops near its own conduction edge, which lies up to 0.8 eV below HSE06's."], "work_of_adhesion_J_per_m2": 1.15, "work_to_part_J_per_m2": 1.15, "work_to_part_before_sides_relax_J_per_m2": 1.95, "work_to_part_by_PET_MAD_J_per_m2": 0.69, "given_back_as_sides_relax_J_per_m2": {"film": 0.54, "ceramic": 0.26}, "contact_angle_degrees": 132, "metal_surface_energy_J_per_m2": 3.55, "ceramic_surface_energy_mean_of_both_faces_J_per_m2": 1.5, "first_layer_above_highest_ceramic_atom_angstrom": 2.46, "first_layer_to_nearest_ceramic_atom": {"Ir–Sr": {"least_angstrom": 2.96, "mean_angstrom": 3.26, "film_atoms": 9, "film_atoms_near_the_least": 5, "near_means_within_angstrom": 0.35}, "Ir–O": {"least_angstrom": 2.01, "mean_angstrom": 3.1, "film_atoms": 9, "film_atoms_near_the_least": 2, "near_means_within_angstrom": 0.35}, "Ir–Sn": {"least_angstrom": 4.13, "mean_angstrom": 4.95, "film_atoms": 9, "film_atoms_near_the_least": 2, "near_means_within_angstrom": 0.35}}, "in_the_top_angstrom_of_a_cell_of_the_bare_face": "2 O and 2 Sr", "area_angstrom2": 65.2, "film_principal_strains": [-0.0067, -0.0084], "angle_as_laid_between_film_shortest_in_plane_bond_and_face_shortest_repeat_degrees": 44.9, "k_mesh": [3, 3, 1], "electron_barrier_with_HSE06_edges_eV": 0.86, "ceramic_HSE06_gap_on_its_mesh_eV": 3.64, "barrier_range_over_the_middle_atoms_eV": 0.37, "barrier_definition": "The bulk's HSE06 conduction edge, lined up on the electrostatic potential at the slab's middle atoms, less the slab's r²SCAN+rVV10 Fermi level. The range is the span of those atoms' line-ups. That span is between single sites of a thin, relaxed slab, and isn't the mean's error. In 173 test designs the innermost atoms alone moved the mean by at most about 0.25 eV.", "bulk_HSE06_and_r2SCAN_edges_seconds_on_16_CPUs": 79, "crystals": ["SrSnO₃ is indexed in Pnma, with a = 5.713 Å, b = 8.066 Å, c = 5.703 Å, as DFT relaxed it. It started from the Crystallography Open Database's entry 9014162, which PET-MAD relaxed first."], "structure_relaxed_by_PET_MAD": {"cell_angstrom": [[5.703, 5.713, 0.0], [-5.703, 5.713, 0.0], [0.0, 0.0, 33.959]], "elements": ["Sr", "Sr", "Sr", "Sr", "O", "O", "O", "O", "O", "O", "O", "O", "Sn", "Sn", "Sn", "Sn", "O", "O", "O", "O", "Sr", "Sr", "Sr", "Sr", "O", "O", "O", "O", "O", "O", "O", "O", "Sn", "Sn", "Sn", "Sn", "O", "O", "O", "O", "Sr", "Sr", "Sr", "Sr", "O", "O", "O", "O", "O", "O", "O", "O", "Sn", "Sn", "Sn", "Sn", "O", "O", "O", "O", "Sr", "Sr", "Sr", "Sr", "O", "O", "O", "O", "O", "O", "O", "O", "Sn", "Sn", "Sn", "Sn", "O", "O", "O", "O", "Ir", "Ir", "Ir", "Ir", "Ir", "Ir", "Ir", "Ir", "Ir", "Ir", "Ir", "Ir", "Ir", "Ir", "Ir", "Ir", "Ir", "Ir", "Ir", "Ir", "Ir", "Ir", "Ir", "Ir", "Ir", "Ir", "Ir", "Ir", "Ir", "Ir", "Ir", "Ir", "Ir", "Ir", "Ir", "Ir"], "positions_angstrom": [[-2.933, 5.722, 19.796], [2.974, 5.436, 19.822], [-0.123, 8.512, 19.796], [0.053, 2.632, 19.796], [-2.436, 3.228, 20.106], [-2.62, 8.55, 19.838], [5.463, 5.758, 19.836], [-0.449, 5.769, 20.067], [1.621, 6.98, 18.369], [-4.104, 6.962, 17.985], [1.233, 9.789, 18.127], [1.212, 4.126, 18.171], [2.832, 8.593, 17.902], [-2.865, 8.571, 17.837], [-0.01, 11.424, 17.844], [0.023, 5.729, 17.895], [-1.644, 4.525, 17.682], [4.063, 4.486, 17.581], [-1.255, 1.676, 17.687], [-1.183, 7.342, 17.644], [2.893, 5.86, 15.787], [-2.841, 5.87, 15.822], [-0.032, 3.008, 15.835], [-0.03, 8.722, 15.8], [2.482, 8.467, 15.873], [2.491, 2.808, 15.829], [-5.372, 5.638, 15.832], [0.39, 5.663, 15.872], [-1.239, 1.612, 14.115], [-1.246, 7.316, 14.114], [-1.607, 4.46, 14.14], [4.089, 4.466, 14.085], [-0.005, -0.001, 13.794], [-0.003, 5.711, 13.812], [-2.847, 2.853, 13.811], [2.852, 2.854, 13.794], [1.234, 9.8, 13.561], [1.226, 4.09, 13.554], [1.621, 6.946, 13.554], [-4.082, 6.942, 13.553], [-2.883, 5.56, 11.784], [2.82, 5.56, 11.784], [0.031, 8.416, 11.784], [0.031, 2.703, 11.784], [-2.467, 2.931, 11.784], [-2.467, 8.644, 11.784], [5.319, 5.788, 11.784], [-0.384, 5.788, 11.784], [1.616, 6.95, 10.038], [-4.088, 6.95, 10.038], [1.234, 9.806, 10.038], [1.234, 4.093, 10.038], [2.856, 8.566, 9.778], [-2.848, 8.566, 9.778], [5.698, 5.71, 9.778], [-0.005, 5.71, 9.778], [-1.613, 4.468, 9.465], [4.09, 4.468, 9.465], [-1.24, 1.611, 9.466], [-1.24, 7.324, 9.466], [2.893, 5.846, 7.699], [-2.81, 5.846, 7.699], [-0.042, 2.99, 7.7], [-0.042, 8.704, 7.7], [2.49, 8.514, 7.757], [2.49, 2.801, 7.757], [-5.343, 5.659, 7.757], [0.36, 5.659, 7.757], [-1.3, 1.556, 5.961], [-1.3, 7.27, 5.961], [-1.552, 4.413, 5.962], [4.151, 4.413, 5.962], [-5.652, 5.733, 5.772], [0.051, 5.733, 5.772], [2.801, 8.59, 5.772], [2.801, 2.876, 5.772], [1.2, 9.793, 5.502], [1.2, 4.08, 5.502], [1.652, 6.936, 5.5], [-4.052, 6.936, 5.5], [5.595, 11.273, 21.988], [7.013, 9.31, 22.757], [3.211, 13.102, 22.739], [3.085, 8.848, 22.072], [5.116, 7.394, 22.788], [1.338, 11.212, 22.759], [6.963, 13.128, 22.718], [8.937, 11.2, 22.865], [5.093, 15.048, 22.827], [5.093, 13.115, 24.614], [6.94, 11.237, 24.598], [8.885, 9.304, 24.654], [3.202, 11.237, 24.589], [5.047, 9.374, 24.53], [7.0, 7.43, 24.629], [1.334, 9.321, 24.599], [3.186, 7.467, 24.608], [5.123, 5.523, 24.663], [5.1, 11.227, 26.542], [7.001, 9.323, 26.542], [3.199, 13.132, 26.542], [3.199, 9.323, 26.542], [5.1, 7.418, 26.542], [1.298, 11.227, 26.542], [7.001, 13.132, 26.542], [8.902, 11.227, 26.542], [5.1, 15.036, 26.542], [5.1, 13.132, 28.46], [7.001, 11.227, 28.46], [8.902, 9.323, 28.46], [3.199, 11.227, 28.46], [5.1, 9.323, 28.46], [7.001, 7.418, 28.46], [1.298, 9.323, 28.46], [3.199, 7.418, 28.46], [5.1, 5.514, 28.46]]}, "structure_relaxed_by_DFT": {"cell_angstrom": [[5.703, 5.713, 0.0], [-5.703, 5.713, 0.0], [0.0, 0.0, 33.959]], "elements": ["Sr", "Sr", "Sr", "Sr", "O", "O", "O", "O", "O", "O", "O", "O", "Sn", "Sn", "Sn", "Sn", "O", "O", "O", "O", "Sr", "Sr", "Sr", "Sr", "O", "O", "O", "O", "O", "O", "O", "O", "Sn", "Sn", "Sn", "Sn", "O", "O", "O", "O", "Sr", "Sr", "Sr", "Sr", "O", "O", "O", "O", "O", "O", "O", "O", "Sn", "Sn", "Sn", "Sn", "O", "O", "O", "O", "Sr", "Sr", "Sr", "Sr", "O", "O", "O", "O", "O", "O", "O", "O", "Sn", "Sn", "Sn", "Sn", "O", "O", "O", "O", "Ir", "Ir", "Ir", "Ir", "Ir", "Ir", "Ir", "Ir", "Ir", "Ir", "Ir", "Ir", "Ir", "Ir", "Ir", "Ir", "Ir", "Ir", "Ir", "Ir", "Ir", "Ir", "Ir", "Ir", "Ir", "Ir", "Ir", "Ir", "Ir", "Ir", "Ir", "Ir", "Ir", "Ir", "Ir", "Ir"], "positions_angstrom": [[-2.939, 5.73, 19.734], [2.977, 5.445, 19.783], [-0.106, 8.511, 19.768], [0.034, 2.662, 19.753], [-2.463, 3.213, 20.058], [-2.611, 8.547, 19.789], [5.472, 5.774, 19.786], [-0.448, 5.772, 20.016], [1.618, 6.977, 18.303], [-4.108, 6.97, 17.92], [1.225, 9.787, 18.054], [1.21, 4.127, 18.108], [2.834, 8.598, 17.904], [-2.86, 8.574, 17.806], [-0.012, 11.431, 17.812], [0.012, 5.732, 17.892], [-1.635, 4.513, 17.631], [4.075, 4.478, 17.525], [-1.274, 1.668, 17.63], [-1.196, 7.33, 17.582], [2.881, 5.872, 15.794], [-2.84, 5.866, 15.815], [-0.034, 3.018, 15.838], [-0.021, 8.723, 15.798], [2.487, 8.48, 15.85], [2.486, 2.815, 15.799], [-5.37, 5.643, 15.802], [0.383, 5.666, 15.849], [-1.233, 1.626, 14.089], [-1.24, 7.329, 14.086], [-1.612, 4.473, 14.11], [4.08, 4.481, 14.062], [-0.006, 0.004, 13.79], [-0.002, 5.716, 13.812], [-2.848, 2.859, 13.813], [2.851, 2.86, 13.791], [1.238, 9.81, 13.536], [1.228, 4.1, 13.527], [1.617, 6.955, 13.533], [-4.086, 6.952, 13.523], [-2.883, 5.56, 11.784], [2.82, 5.56, 11.784], [0.031, 8.416, 11.784], [0.031, 2.703, 11.784], [-2.467, 2.931, 11.784], [-2.467, 8.644, 11.784], [5.319, 5.788, 11.784], [-0.384, 5.788, 11.784], [1.616, 6.95, 10.038], [-4.088, 6.95, 10.038], [1.234, 9.806, 10.038], [1.234, 4.093, 10.038], [2.856, 8.566, 9.778], [-2.848, 8.566, 9.778], [5.698, 5.71, 9.778], [-0.005, 5.71, 9.778], [-1.613, 4.468, 9.465], [4.09, 4.468, 9.465], [-1.24, 1.611, 9.466], [-1.24, 7.324, 9.466], [2.893, 5.846, 7.699], [-2.81, 5.846, 7.699], [-0.042, 2.99, 7.7], [-0.042, 8.704, 7.7], [2.49, 8.514, 7.757], [2.49, 2.801, 7.757], [-5.343, 5.659, 7.757], [0.36, 5.659, 7.757], [-1.3, 1.556, 5.961], [-1.3, 7.27, 5.961], [-1.552, 4.413, 5.962], [4.151, 4.413, 5.962], [-5.652, 5.733, 5.772], [0.051, 5.733, 5.772], [2.801, 8.59, 5.772], [2.801, 2.876, 5.772], [1.2, 9.793, 5.502], [1.2, 4.08, 5.502], [1.652, 6.936, 5.5], [-4.052, 6.936, 5.5], [5.44, 11.314, 22.014], [7.011, 9.299, 22.625], [3.238, 13.068, 22.595], [3.052, 8.974, 22.089], [5.11, 7.362, 22.652], [1.337, 11.162, 22.611], [7.014, 13.069, 22.611], [8.939, 11.163, 22.73], [5.104, 15.01, 22.693], [5.116, 13.058, 24.443], [6.959, 11.183, 24.451], [8.906, 9.251, 24.474], [3.213, 11.193, 24.435], [5.068, 9.326, 24.388], [7.022, 7.378, 24.443], [1.367, 9.272, 24.425], [3.212, 7.419, 24.459], [5.142, 5.478, 24.484], [5.115, 11.185, 26.384], [7.016, 9.281, 26.384], [3.214, 13.09, 26.384], [3.214, 9.281, 26.384], [5.115, 7.376, 26.384], [1.312, 11.185, 26.384], [7.016, 13.09, 26.384], [8.917, 11.185, 26.384], [5.115, 14.994, 26.384], [5.115, 13.09, 28.301], [7.016, 11.185, 28.301], [8.917, 9.281, 28.301], [3.214, 11.185, 28.301], [5.115, 9.281, 28.301], [7.016, 7.376, 28.301], [1.312, 9.281, 28.301], [3.214, 7.376, 28.301], [5.115, 5.472, 28.301]]}, "run_times": ["search of a film's placings with PET-MAD (116 atoms): 123 s on 16 vCPUs (AMD EPYC).", "r²SCAN+rVV10 relaxation of a slab, 5 runs (36 to 116 atoms): 47 to 516 s each on 16 vCPUs (AMD EPYC, Intel Xeon).", "r²SCAN+rVV10 levels of a slab (116 atoms): 132 s on 16 vCPUs (AMD EPYC)."]}